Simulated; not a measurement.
{"series": "Guests put into the same voids of amorphous Ta₄N₅, in which only the guest changes", "guest": "Na", "host": "amorphous Ta₄N₅", "what": "One extra Na atom, put in turn into each cell's roomiest void and the roomiest that lies 4.5 Å or more from that, and the lowest way that was found out of the place in which it comes to rest. That can be the site of a host atom, which it has pushed away. These are single hops, often uphill or with neighbours moving too, and not a path across the film.", "method": "Plane-wave PAW DFT in our DFT code, in neutral cells at the host's own lattice, with a Gaussian smearing of 0.1 eV and no vibrational terms. r²SCAN relaxed the atoms to about 0.025 eV/Å, and ran climbing-image elastic bands to 0.06, at the one k-point (¼, ¼, ¼) and without the program's default test that a top has only one unstable direction. Its energies are single points with a search for lower electronic states, on a shifted 2×2×2 mesh, with a smooth cutoff centred on 510 eV, and are extrapolated to no smearing. PBEsol and RPBE have the same structures, scaled to the host's volume in that functional, with no relaxation or search of their own, so a very low barrier can come out negative. They start from r²SCAN's state, or for a foreign guest from V to Ni afresh, with a moment on it.", "search": "The learned potential PET-MAD-S 1.6 let the guest fall, up to six times, to any lower state that it found within 2 Å or behind a barrier under 0.3 eV. It then pulled it in up to 16 directions until it rested in a well 2 Å or more away, and relaxed up to six of those paths. r²SCAN ran up to four of the lowest. From r²SCAN's start, another learned potential then made bands to up to 32 points around the guest, and r²SCAN ran up to three of the lowest. Where r²SCAN met a lower start, both searches proposed again from there, for up to six rounds in all. r²SCAN's lowest band from the last start that moves the guest 1.8 Å or more is given, with any that ends in a well preferred. In 2 of the voids a like guest's result pointed to a much lower path or site, so its path, or its whole structure with this guest in its place, was tried too, with more rounds from any lower start. ", "definitions": "The solution energy is the cell's with the guest, less the host's and that of an atom of the guest's element. Where the host relaxed to a lower state once the guest was taken out, that state is the reference (host_settled_by_eV). The barrier is the path's top over its start, and the top over the element is the sum of those two. Any settling of the glass along the path counts in its top and end. Where the guest's resting place includes the chief moves of a still lower state, which the same cell reached once a guest was taken out in another run, that one is the reference (host_settled_in_another_run_by_eV). An element's reference is its crystal, relaxed in each functional: body-centred cubic Na. A rate is (kT/h) exp(−barrier/kT), with that prefactor assumed, for a guest that is already at the start. It ignores the hop back, and so is no rate of diffusion. Neighbours lie within 0.45 Å of the sum of the two covalent radii. Charges and volumes are Bader's, and are null where the program warned of unstable basins at or beside the guest, and for Be, whose charges proved erratic. Moments are Hirshfeld's, and in a host that is otherwise no magnet a small one on the cell alone may be an artefact. atoms_near lists those within 3.6 Å of the guest, by their x, y and z from it in Å. band is at the one k-point, and gives each image's distance of the guest from its start in Å, and its energy in eV. Of the other bands, an unfinished one was usually stopped as too high, so its top is no saddle, and one to no well ends under 0.05 eV below its top. band's_warnings are the program's own codes. estimated_change_at_a_relaxed_volume_eV comes from the pressures and the bulk modulus, and isn't included in any value.", "lab_check": "This missed its check. It rests on three loose measurements of Cu's activation energy, with a mark of 25% on average. The last probably includes the energy of solution, and our mean top over the element is 58% under it. We found no value that we could use for amorphous Ta–N, Ta–Si–N, Ti–Si–N, W–N or a carbide. In 32 scored cases in metallic glasses the same barrier was on average 53% off, and too low in all. So these single hops' barriers and rates shouldn't be taken for those of long-range diffusion. No solution energy was checked.", "known_errors": "Sites differ, so in nitrides and carbides a case's mean solution energy has a standard error of about 0.24 eV (34% of its typical size), and its mean barrier one of 0.23 eV (18%). In other hosts those are 0.16 eV (26%) and 0.18 eV (16%). A missed path leaves a barrier too high, and a missed site leaves a solution energy too high and usually its barrier too low. A settling of the glass that no run exposed counts as binding, and leaves a solution energy too low. The later rounds of the search lowered the first round's top by over 0.1 eV in 161 of 791 voids. In 5% of hops the motion across the top is chiefly the host's, so the barrier of the guest's own step may differ. In 15 cases, a search twice as hard from another seed moved 90 solution energies by a mean of 0.24 eV (31% of their mean size): 22 down and 14 up by over 0.1 eV, and at worst by 2.0. It moved 88 barriers by a mean of 0.29 eV (22% of their mean size): 22 down and 24 up by over 0.1 eV, and at worst by 2.5. It moved those 15 cases' mean barriers by a mean of 0.16 eV (12% of their mean size). Going from the one k-point to the mesh moved 1309 barriers of voids and vacancies by a mean of 0.05 eV (5% of their mean size), and a 3×3×3 mesh then moved 16 voids' barriers by a mean of 0.02 eV (1% of their mean size). VASP's r²SCAN, on the same structures, differed from 23 barriers by a mean of 0.005 eV (0.5% of their mean size). The test of a top's order left 13 voids' barriers unchanged, 12 of them in metallic glasses. Three more, in trial cells of nitrides, gave no comparison, as the repeat found a lower start. No larger cell was tried.", "the_host": {"cells": "3 periodic cells with no surface, chosen from four or five for a low energy and no strong Bragg peak, though so small a cell can be partly ordered or demixed. Learned potentials quenched them from the melt (NEP89, under 1 GPa, at about 600 K/ps), with springs to keep hot anions from pairing. The learned PET-MAD-S 1.6 annealed each briefly and kept whichever of 330 or more local disturbances, swaps of unlike atoms among them, lowered it, and r²SCAN relaxed it to about zero stress. Such a glass can still settle further, and a deposited film can be more porous, less pure or crystalline.", "atoms_in_a_cell": {"N": 65, "Ta": 52}, "in_r²SCAN_without_spin": {"density_g_cm3": 12.26, "one_cell's_rough_bulk_modulus_GPa": 240, "states_at_the_Fermi_level_per_eV_and_atom": 0.22, "mean_Bader_charges_e": {"N": -1.66, "Ta": 2.08}}}, "over_the_voids": {"solution_energy_eV": {"count": 6, "mean": {"PBEsol": 0.14, "RPBE": 0.5}, "r²SCAN's_range": [-0.57], "r²SCAN's_standard_error": 0.36, "methods'_agreement_beyond_0.05_eV": {"on_each_member's_sign": {"agree": 3, "disagree": 3}, "on_each_pair's_order": {"agree": 14, "disagree": 0, "too_close_to_tell": 1}}}, "barrier_eV": {"count": 6, "mean": {"r²SCAN": 1.8, "PBEsol": 1.74, "RPBE": 1.67}, "r²SCAN's_range": [2.41], "r²SCAN's_standard_error": 0.19, "methods'_agreement_beyond_0.05_eV": {"on_each_member's_sign": {"agree": 6, "disagree": 0}, "on_each_pair's_order": {"agree": 13, "disagree": 2}}}, "top_over_the_element_eV": {"count": 6, "mean": {"r²SCAN": 1.95, "RPBE": 2.17}, "r²SCAN's_standard_error": 0.39, "methods'_agreement_beyond_0.05_eV": {"on_each_member's_sign": {"agree": 6, "disagree": 0}, "on_each_pair's_order": {"agree": 14, "disagree": 0, "too_close_to_tell": 1}}}}, "voids": [{"cell": 1, "barrier_eV": {"PBEsol": 1.04, "RPBE": 1.08}, "end_over_start_eV": {"PBEsol": 0.69, "RPBE": 0.71}, "log10_of_the_hop's_rate_per_s": {"100 °C": {"r²SCAN": -1.5, "PBEsol": -1.1, "RPBE": -1.7, "spread": 0.6}, "400 °C": {"r²SCAN": 5.2, "PBEsol": 5.4, "RPBE": 5.1, "spread": 0.3}}, "in_r²SCAN": {"start's_distance_from_the_void_Å": 0.3, "at_the_start": {"neighbours": {"N": {"count": 7, "shortest_Å": 2.23, "mean_Å": 2.51}, "Ta": {"count": 10, "shortest_Å": 2.87, "mean_Å": 3.17}}, "charge_e": 0.83, "volume_Å³": 6.9, "moment_μB": 0.0}, "host_atoms_displaced_over_1_Å_at_the_start": {"N": 3, "Ta": 1}, "rise_in_the_cell's_pressure_on_insertion_GPa": 1.57, "estimated_change_at_a_relaxed_volume_eV": {"solution_energy": -0.04, "barrier": 0.0}, "at_the_top": {"neighbours": {"N": {"count": 4, "shortest_Å": 2.12, "mean_Å": 2.21}, "Ta": {"count": 8, "shortest_Å": 2.61, "mean_Å": 3.15}}, "charge_e": 0.81, "volume_Å³": 6.9, "moment_μB": 0.0}, "moving_most_across_the_top": "the guest", "at_the_end": {"neighbours": {"N": {"count": 6, "shortest_Å": 2.19, "mean_Å": 2.48}, "Ta": {"count": 9, "shortest_Å": 2.72, "mean_Å": 3.11}}, "charge_e": 0.8, "volume_Å³": 6.8, "moment_μB": 0.0}, "jump_Å": 2.48, "neighbours_left_behind": 10, "other_atoms_that_moved_over_1_Å": [], "band": [[0.0, 0.0], [0.4, 0.16], [1.1, 0.79], [1.6, 1.08], [2.3, 0.81], [2.6, 0.84], [2.7, 0.83], [2.6, 0.83], [2.5, 0.78]], "other_bands'_tops_eV": ["1.08", "1.08", "4.91 (unfinished)"], "moved_with_spin": false, "rise_in_the_cell's_pressure_from_start_to_top_GPa": -0.04}}, {"cell": 1, "solution_energy_eV": {"r²SCAN": -0.3, "PBEsol": -0.3, "RPBE": 0.11}, "barrier_eV": {"r²SCAN": 2.41, "PBEsol": 2.34, "RPBE": 2.31}, "top_over_the_element_eV": {"r²SCAN": 2.1, "PBEsol": 2.04, "RPBE": 2.41}, "end_over_start_eV": {"r²SCAN": 0.99, "PBEsol": 0.7, "RPBE": 0.9}, "log10_of_the_hop's_rate_per_s": {"100 °C": {"r²SCAN": -19.6, "PBEsol": -18.8, "RPBE": -18.3, "spread": 1.3}, "400 °C": {"r²SCAN": -4.9, "PBEsol": -4.4, "RPBE": -4.1, "spread": 0.8}}, "host_settled_by_eV": {"r²SCAN": 0.04}, "in_r²SCAN": {"start's_distance_from_the_void_Å": 0.2, "at_the_start": {"neighbours": {"N": {"count": 6, "shortest_Å": 2.3, "mean_Å": 2.43}, "Ta": {"count": 9, "shortest_Å": 2.83, "mean_Å": 3.23}}, "charge_e": 0.83, "volume_Å³": 7.1, "moment_μB": 0.0}, "host_atoms_displaced_over_1_Å_at_the_start": {}, "rise_in_the_cell's_pressure_on_insertion_GPa": 0.96, "estimated_change_at_a_relaxed_volume_eV": {"solution_energy": -0.03, "barrier": -0.01}, "at_the_top": {"neighbours": {"N": {"count": 5, "shortest_Å": 2.06, "mean_Å": 2.24}, "Ta": {"count": 7, "shortest_Å": 2.58, "mean_Å": 2.96}}, "charge_e": 0.8, "volume_Å³": 6.4, "moment_μB": 0.0}, "moving_most_across_the_top": "the guest", "at_the_end": {"neighbours": {"N": {"count": 4, "shortest_Å": 2.07, "mean_Å": 2.25}, "Ta": {"count": 11, "shortest_Å": 2.79, "mean_Å": 3.23}}, "charge_e": 0.8, "volume_Å³": 6.7, "moment_μB": 0.0}, "jump_Å": 4.92, "neighbours_left_behind": 12, "other_atoms_that_moved_over_1_Å": [], "band": [[0.0, 0.0], [0.5, 0.21], [1.1, 0.97], [1.9, 2.06], [2.5, 2.35], [3.0, 2.41], [3.6, 2.21], [4.2, 1.72], [4.9, 1.1], [5.0, 1.1], [4.9, 1.05]], "other_bands'_tops_eV": ["2.41", "4.04 (unfinished)"], "proposed_paths_that_gave_no_band": 2, "moved_with_spin": false, "rise_in_the_cell's_pressure_from_start_to_top_GPa": 0.2}}, {"cell": 2, "doubts": ["Some of these results are doubtful; see the notes after them."], "solution_energy_eV": {"r²SCAN": -0.11, "PBEsol": -0.07, "RPBE": 0.32}, "barrier_eV": {"PBEsol": 1.93, "RPBE": 1.61}, "top_over_the_element_eV": {"r²SCAN": 1.79, "PBEsol": 1.87, "RPBE": 1.94}, "end_over_start_eV": {"r²SCAN": 1.67, "PBEsol": 1.61, "RPBE": 1.49}, "log10_of_the_hop's_rate_per_s": {"100 °C": {"r²SCAN": -12.8, "PBEsol": -13.2, "RPBE": -8.9, "spread": 4.3}, "400 °C": {"r²SCAN": -1.1, "PBEsol": -1.3, "RPBE": 1.1, "spread": 2.4}}, "host_settled_by_eV": {"r²SCAN": 0.79}, "in_r²SCAN": {"start's_distance_from_the_void_Å": 0.4, "at_the_start": {"neighbours": {"N": {"count": 5, "shortest_Å": 2.29, "mean_Å": 2.44}, "Ta": {"count": 9, "shortest_Å": 2.78, "mean_Å": 3.12}}, "charge_e": 0.81, "volume_Å³": 7.1, "moment_μB": 0.0}, "host_atoms_displaced_over_1_Å_at_the_start": {"Ta": 1}, "rise_in_the_cell's_pressure_on_insertion_GPa": 0.91, "estimated_change_at_a_relaxed_volume_eV": {"solution_energy": 0.0, "barrier": -0.05}, "at_the_top": {"neighbours": {"N": {"count": 4, "shortest_Å": 2.06, "mean_Å": 2.35}, "Ta": {"count": 9, "shortest_Å": 2.61, "mean_Å": 3.15}}, "charge_e": 0.78, "volume_Å³": 6.9, "moment_μB": 0.0}, "moving_most_across_the_top": "the guest", "at_the_end": {"neighbours": {"N": {"count": 5, "shortest_Å": 2.11, "mean_Å": 2.23}, "Ta": {"count": 9, "shortest_Å": 2.66, "mean_Å": 2.99}}, "charge_e": 0.78, "volume_Å³": 6.1, "moment_μB": 0.0}, "jump_Å": 2.94, "neighbours_left_behind": 9, "other_atoms_that_moved_over_1_Å": [], "band": [[0.0, 0.0], [0.2, 0.3], [0.8, 0.82], [1.4, 1.43], [2.2, 1.97], [2.8, 1.7], [2.9, 1.69]], "band's_warnings": ["neb_end_point"], "other_bands'_tops_eV": ["1.97", "2.05", "2.36 (unfinished)", "3.04 (unfinished)"], "moved_with_spin": false, "rise_in_the_cell's_pressure_from_start_to_top_GPa": 1.36}, "notes_on_the_results": {"doubts": ["The host settled by 0.8 eV around this guest, so its cell is no longer quite the one that other guests met."]}}, {"cell": 2, "barrier_eV": {"PBEsol": 1.76, "RPBE": 1.86}, "end_over_start_eV": {"r²SCAN": 0.4, "PBEsol": 0.55, "RPBE": 0.61}, "log10_of_the_hop's_rate_per_s": {"100 °C": {"r²SCAN": -12.8, "PBEsol": -10.9, "RPBE": -12.3, "spread": 1.9}, "400 °C": {"r²SCAN": -1.1, "PBEsol": 0.0, "RPBE": -0.8, "spread": 1.1}}, "host_settled_in_another_run_by_eV": {"r²SCAN": 0.6}, "in_r²SCAN": {"start's_distance_from_the_void_Å": 1.2, "at_the_start": {"neighbours": {"N": {"count": 5, "shortest_Å": 2.34, "mean_Å": 2.57}, "Ta": {"count": 8, "shortest_Å": 2.69, "mean_Å": 3.17}}, "charge_e": 0.81, "volume_Å³": 7.9, "moment_μB": 0.0}, "host_atoms_displaced_over_1_Å_at_the_start": {"N": 1, "Ta": 2}, "rise_in_the_cell's_pressure_on_insertion_GPa": 1.84, "estimated_change_at_a_relaxed_volume_eV": {"solution_energy": -0.06, "barrier": -0.02}, "at_the_top": {"neighbours": {"N": {"count": 5, "shortest_Å": 2.1, "mean_Å": 2.34}, "Ta": {"count": 8, "shortest_Å": 2.38, "mean_Å": 3.01}}, "charge_e": 0.8, "volume_Å³": 6.5, "moment_μB": 0.0}, "moving_most_across_the_top": "the guest", "at_the_end": {"neighbours": {"N": {"count": 5, "shortest_Å": 2.11, "mean_Å": 2.28}, "Ta": {"count": 9, "shortest_Å": 2.69, "mean_Å": 3.0}}, "charge_e": 0.77, "volume_Å³": 6.2, "moment_μB": 0.0}, "jump_Å": 5.01, "neighbours_left_behind": 12, "other_atoms_that_moved_over_1_Å": [], "band": [[0.0, 0.0], [0.2, 0.07], [0.4, 0.01], [0.9, 0.03], [1.2, 0.5], [1.9, 1.2], [2.7, 1.94], [3.8, 0.62], [4.9, -0.25], [5.0, 0.36], [5.0, 0.45]], "band's_warnings": ["neb_electronic_states", "neb_end_point"], "other_bands'_tops_eV": ["3.78", "3.44 (unfinished)"], "proposed_paths_that_gave_no_band": 1, "moved_with_spin": false, "rise_in_the_cell's_pressure_from_start_to_top_GPa": 0.28}}, {"cell": 3, "solution_energy_eV": {"r²SCAN": -0.57, "PBEsol": -0.59, "RPBE": -0.17}, "barrier_eV": {"r²SCAN": 1.99, "PBEsol": 1.99, "RPBE": 1.8}, "top_over_the_element_eV": {"r²SCAN": 1.43, "PBEsol": 1.4, "RPBE": 1.63}, "end_over_start_eV": {"r²SCAN": 0.69, "PBEsol": 0.64, "RPBE": 0.53}, "log10_of_the_hop's_rate_per_s": {"100 °C": {"r²SCAN": -14.0, "PBEsol": -13.9, "RPBE": -11.5, "spread": 2.5}, "400 °C": {"r²SCAN": -1.8, "PBEsol": -1.7, "RPBE": -0.4, "spread": 1.4}}, "in_r²SCAN": {"start's_distance_from_the_void_Å": 0.2, "at_the_start": {"neighbours": {"N": {"count": 6, "shortest_Å": 2.3, "mean_Å": 2.43}, "Ta": {"count": 8, "shortest_Å": 2.9, "mean_Å": 3.2}}, "charge_e": 0.83, "volume_Å³": 7.1, "moment_μB": 0.0, "atoms_near": "N 1.04 1.72 -1.11; N -2.02 0.87 -0.93; N -0.06 0.72 2.30; N -0.35 -1.13 -2.13; N -0.57 -2.32 0.70; N 2.42 -0.54 0.73; Ta -1.07 -1.21 2.41; Ta -0.73 1.65 -2.28; Ta 1.43 -2.25 1.33; Ta 2.77 1.32 0.03; Ta 0.08 -2.96 -1.31; N -2.69 0.10 1.92; Ta -2.45 -0.94 -2.14; Ta -2.89 1.74 0.55"}, "host_atoms_displaced_over_1_Å_at_the_start": {}, "rise_in_the_cell's_pressure_on_insertion_GPa": 0.74, "estimated_change_at_a_relaxed_volume_eV": {"solution_energy": -0.01, "barrier": 0.0}, "at_the_top": {"neighbours": {"N": {"count": 5, "shortest_Å": 2.14, "mean_Å": 2.42}, "Ta": {"count": 9, "shortest_Å": 2.92, "mean_Å": 3.26}}, "charge_e": 0.84, "volume_Å³": 7.4, "moment_μB": 0.0}, "moving_most_across_the_top": "Ta, 3.1 Å from the guest", "at_the_end": {"neighbours": {"N": {"count": 6, "shortest_Å": 2.14, "mean_Å": 2.54}, "Ta": {"count": 10, "shortest_Å": 2.78, "mean_Å": 3.32}}, "charge_e": 0.84, "volume_Å³": 7.5, "moment_μB": 0.0}, "jump_Å": 2.87, "neighbours_left_behind": 9, "other_atoms_that_moved_over_1_Å": ["Ta 2.7"], "band": [[0.0, 0.0], [0.2, 0.97], [0.3, 1.47], [0.4, 1.52], [1.6, 1.33], [2.2, 2.02], [2.5, 1.62], [2.8, 1.03], [2.8, 0.69], [2.8, 0.51], [2.9, 0.65]], "band's_warnings": ["neb_end_point"], "other_bands'_tops_eV": ["3.60", "3.66", "1.42 (to no well)", "4.02 (unfinished)"], "moved_with_spin": false, "rise_in_the_cell's_pressure_from_start_to_top_GPa": 0.12}}, {"cell": 3, "solution_energy_eV": {"r²SCAN": -0.09, "PBEsol": -0.07, "RPBE": 0.3}, "barrier_eV": {"r²SCAN": 1.55, "PBEsol": 1.37, "RPBE": 1.33}, "top_over_the_element_eV": {"r²SCAN": 1.46, "PBEsol": 1.3, "RPBE": 1.63}, "end_over_start_eV": {"r²SCAN": 1.1, "PBEsol": 1.15, "RPBE": 0.99}, "log10_of_the_hop's_rate_per_s": {"100 °C": {"r²SCAN": -8.1, "PBEsol": -5.6, "RPBE": -5.1, "spread": 3.0}, "400 °C": {"r²SCAN": 1.5, "PBEsol": 2.9, "RPBE": 3.2, "spread": 1.7}}, "in_r²SCAN": {"start's_distance_from_the_void_Å": 0.5, "at_the_start": {"neighbours": {"N": {"count": 6, "shortest_Å": 2.27, "mean_Å": 2.45}, "Ta": {"count": 9, "shortest_Å": 2.76, "mean_Å": 3.18}}, "charge_e": 0.83, "volume_Å³": 7.0, "moment_μB": 0.0, "atoms_near": "N 1.58 -1.23 1.08; N -0.78 2.20 0.12; N -2.08 0.17 -1.10; N 0.37 0.83 -2.26; N -0.90 -2.24 -0.69; Ta -0.54 -1.19 -2.43; N -0.96 -1.05 2.40; Ta 0.88 -0.38 2.66; Ta -2.54 1.23 0.72; N 1.79 -1.54 -1.73; N 0.63 1.66 2.46; Ta 3.02 -0.66 -0.24; N 2.69 1.49 0.45; Ta -0.35 2.68 -1.72; Ta 1.22 2.91 0.92; Ta 1.25 -3.06 -0.14; Ta -2.94 -1.76 -0.86"}, "host_atoms_displaced_over_1_Å_at_the_start": {}, "rise_in_the_cell's_pressure_on_insertion_GPa": 0.92, "estimated_change_at_a_relaxed_volume_eV": {"solution_energy": -0.01, "barrier": -0.05}, "at_the_top": {"neighbours": {"N": {"count": 5, "shortest_Å": 1.99, "mean_Å": 2.38}, "Ta": {"count": 9, "shortest_Å": 2.61, "mean_Å": 3.22}}, "charge_e": 0.82, "volume_Å³": 7.1, "moment_μB": 0.0, "atoms_near": "N 0.72 0.09 1.86; N 0.61 -1.13 -1.69; N -0.52 1.26 -2.06; N -2.42 0.77 -0.40; Ta -1.49 -0.69 -2.03; Ta -1.02 2.48 -0.35; N -1.69 -2.15 -0.43; N 1.43 -2.51 0.44; N 3.02 -0.02 0.15; N -0.75 2.45 1.66; Ta 0.87 -1.89 2.27; Ta 2.48 0.81 1.78; Ta 2.68 -1.79 -1.03; Ta 1.02 0.11 -3.25; Ta 0.03 -3.15 -1.31; N -2.13 0.32 2.68; Ta -0.27 0.98 3.34; N 0.75 3.42 -0.82"}, "moving_most_across_the_top": "the guest", "at_the_end": {"neighbours": {"N": {"count": 6, "shortest_Å": 2.05, "mean_Å": 2.39}, "Ta": {"count": 8, "shortest_Å": 2.71, "mean_Å": 3.03}}, "charge_e": 0.81, "volume_Å³": 6.5, "moment_μB": 0.0}, "jump_Å": 3.53, "neighbours_left_behind": 11, "other_atoms_that_moved_over_1_Å": [], "band": [[0.0, 0.0], [0.1, 0.05], [0.6, 0.29], [1.0, 0.69], [1.6, 1.24], [2.1, 1.49], [3.0, 1.24], [3.2, 1.21], [3.4, 1.19], [3.5, 1.12]], "other_bands'_tops_eV": ["1.54", "2.01 (unfinished)", "2.43 (unfinished)", "2.50 (unfinished)", "3.25 (unfinished)"], "moved_with_spin": false, "rise_in_the_cell's_pressure_from_start_to_top_GPa": 0.96}}], "run_times": ["a search for paths on the learned potential PET-MAD-S 1.6 (118 atoms): 4,302 s on 16 vCPUs (AMD EPYC).", "r²SCAN relaxations and elastic bands in our DFT code, for a guest in a void, 15 runs (118 atoms): 26 to 103 s each on one H200.", "searches for saddles and their ends with a learned potential, and not DFT, 8 runs (118 atoms): 12 to 155 s each on one shared H100.", "a search for paths on the learned potential PET-MAD-S 1.6, 2 runs (118 atoms): 1,099 to 1,777 s each on 4 vCPUs (AMD EPYC).", "searches for lower electronic states, and single points in r²SCAN, PBEsol and RPBE, in our DFT code, 8 runs (117 to 118 atoms): 39 to 115 s each on one H200.", "r²SCAN relaxations and elastic bands in our DFT code, for a guest in a void, 3 runs (118 atoms): 14 to 64 s each on one H100.", "searches for lower electronic states, and single points in r²SCAN, PBEsol and RPBE, in our DFT code, 3 runs (117 to 118 atoms): 46 to 122 s each on one H100.", "r²SCAN relaxation of an element's crystal in our DFT code (1 atoms): 8 s on 8 vCPUs (AMD EPYC).", "PBEsol relaxation of an element's crystal in our DFT code (1 atoms): 6 s on 8 vCPUs (AMD EPYC).", "RPBE relaxation of an element's crystal in our DFT code (1 atoms): 7 s on 8 vCPUs (AMD EPYC)."]}